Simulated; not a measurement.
{"formula": "TlMnCl3", "space_group": "Pm-3m", "property": "magnetic ordering temperature, exchange couplings and magnons", "method": {"name": "r²SCAN+U+rVV10 (U = 1.7 eV on Mn) fit to collinear orders' energies, with a classical Monte Carlo", "program": "The DFT code and UppASD 6.0.2", "known_error": "On oxides and fluorides with a U it was mostly too low, and came within a quarter of the measured ordering temperature for 7 of 9 in our first test but only 1 of 11 in a second, where it gave 0.1 to 2 times the measured one, and it was far too high for a ferromagnetic iodide."}, "notes": ["The couplings are from the energies of collinear orders, with the relaxed crystal held. 12 runs were made, in cells of up to 20 atoms. The k-meshes have 24 to 75 points.", "The magnons are from linear spin-wave theory without anisotropy.", "The Curie–Weiss temperature is much rougher than an ordering temperature, and can have the wrong sign where couplings compete.", "A coupling's neighbours are the number of such pairs that an atom of its first site has, on average.", "With the same couplings, quantum spins S would have mean-field and Curie–Weiss temperatures (S + 1)/S times as large as these classical ones.", "With a U the couplings and magnons may still be too strong. Classical spins order too low, which can hide that in the temperature.", "The values leave out spin–orbit coupling.", "The remaining notes are on the crystal's structure and ground state.", "A real form can lie above another if it is made at high pressure or temperature. DFT can also misrank two forms, as r²SCAN puts rutile above anatase, and hcp Co above bcc.", "In our tests on five chlorides and bromides, the gap in r²SCAN with a U was up to 1.5 eV too narrow.", "With spin–orbit coupling a gap in r²SCAN+U+rVV10 is usually too narrow, so it needn't be nearer the real one than the gap without.", "r²SCAN+U+rVV10 can choose the wrong magnetic order, or give one to a crystal that really has none."], "caution": "The crystal's structure or ground state is in some doubt; see the notes after the results.", "structure": {"cell": {"a": 4.989}, "sites": [["Tl", "1a", 0, 0, 0], ["Mn", "1b", 0.5, 0.5, 0.5], ["Cl", "3c", 0, 0.5, 0.5]], "relaxed_in": "r²SCAN+U+rVV10 (U = 1.7 eV on Mn)", "starting_structure": "a calculated one from the Materials Project"}, "values": {"neel_temperature_K": 120, "mean_field_temperature_K": 174, "curie_weiss_temperature_K": -215, "model_keeps_the_order": true, "magnon_bandwidth_meV": 18, "fastest_magnon_speed_km_per_s": 7.8, "mean_spins_with_what_they_induce_μB": {"Mn": 5.0}, "chief_couplings": [{"pair": "Mn–Mn", "distance_Å": 4.99, "neighbours": 6, "spins": "opposed", "J_meV": -8.4}, {"pair": "Mn–Mn", "distance_Å": 7.06, "neighbours": 12, "spins": "parallel", "J_meV": -0.44}]}, "measured": ["Measured: Curie-Weiss temperature -231 K (powder, fit above 160 K).", "Measured on TlMnCl3 (phase not stated): Néel temperature 120 K (magnetometry).", "Measured on TlMnCl3 (phase not stated): Néel temperature 118 K (neutron scattering)."], "ground_state": {"method": "r²SCAN+U+rVV10", "program": "dft", "energy_above_hull_meV_per_atom": 16, "magnetic_order": "antiferromagnetic"}, "notes_on_the_results": {"notes": ["They are fitted to E = −Σ J e·e over pairs of unit vectors, so a positive J favours parallel spins. There are 3 couplings, out to 8.6 Å, which take in those of longer bonds. Of the couplings, 1 is too small to tell from none, and taken as none. The fit misses the energies by 0.12 meV per spin, where those energies span 50 meV per spin.", "All of one atom's couplings add up to: Mn +45.0 meV. In such a sum each counts as positive where it favours this order. In the model, parallel spins lie 50 meV per spin above this order, with the structure held.", "In the model this order is stable against every small turn, so no spiral, canting or other order lies lower.", "The remaining notes are on the crystal's structure and ground state.", "The crystal lies 16 meV per atom above another structure of this formula, one from the Materials Project in space group Pnma."]}, "run_times": {"this_property": ["r²SCAN+U+rVV10 single point, 12 runs (spin-polarised): from 8 s (10 atoms, 4×4×4 k-mesh) to 18 s (20 atoms, 32 k-points) on 4 vCPUs (AMD EPYC), summing to 2.5 min.", "UppASD, classical Heisenberg Monte Carlo temperature scan with the model's ground state and spin waves (2 spins and 18 couplings per cell, supercells of some thousands of spins): 24 s on 16 vCPUs (AMD EPYC).", "Together these used 16 vCPU-minutes."]}}